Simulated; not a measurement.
{"material": "amorphous As₁₀Ge₈Se₈₂", "family": "selector and phase-change alloys", "design": {"base": "Se", "second": "Ge", "second_percent": 8, "third": "As", "third_percent": 10, "fourth": null, "fourth_percent": 0}, "nominal_atomic_percent": {"As": 10.0, "Ge": 8.0, "Se": 82.0}, "method": "One cell of this glass, which learned potentials quenched from the melt and DFT then relaxed. One cell's values scatter about the glass's. The melts were cooled under a load, which was chosen to bring six trial glasses near their measured densities. So fast a quench leaves more disorder than a real glass has, and the composition may really crystallise or unmix. VASP then calculated the cells in r²SCAN+rVV10 at one k-point, without spin. A cell counts as relaxed if no force is over 0.15 eV/Å. A learned potential proposes how the ions follow a strain or a field, and directions in which it slides are pinned. That can leave one cell's modulus a fifth too high. The moduli are Voigt's averages, an upper bound. Neighbours are counted within 0.4 Å of the sum of their covalent radii but not across four-membered rings, and their means are over the atoms. The mean bond length averages each kind of bond's median. The formation energy is from the elements' crystals and molecules, whose runs had their own cutoff and k-meshes, with no correction. The electrons' responses are plain r²SCAN's. The spectrum is of independent electrons on a finer mesh, with the empty bands raised by HSE06's shift. Tauc's line is fitted where α is 100,000 to 400,000 per cm. The index is at 1550 nm, from that spectrum alone. The index leaves out the defects' absorption, below the Tauc gap or under 0.25 eV in r²SCAN. A nearly gapless cell's index can be a fifth from the others'.", "check_against_measurements": {"summary": "Against measurements on chalcogenide films and glasses, this method's mean error, and its root-mean-square error in a change, were: density 3% low and 4% (32 cases, and 1 with no value); Young's modulus 14% low and 20% (32 cases); index 7% high and 11% (18 cases); dielectric constant κ 4% high and 24% (8 cases, and 2 with no value); Tauc gap 22% low and 29% (27 cases). Over amorphous materials of all sorts, they were 1% high and 2% for 50 bond lengths, and 1% high and 13% for 53 coordination numbers. Between like materials the Tauc gap did no better than predicting no change. There were too few cases to judge dielectric constant κ. No formation energy or thermal conductivity was compared.", "properties": {"density": {"bar": "met", "least_change_taken_as_resolved": "10%"}, "Young's modulus": {"bar": "missed, with an error in a change of 20%, against a bar of 13% and 44% for predicting no change", "least_change_taken_as_resolved": "22%"}, "refractive index": {"bar": "missed, with an error in a change of 11%, against a bar of 3.5% and 22% for predicting no change", "least_change_taken_as_resolved": "13%"}, "mean bond length": {"bar": "missed, with an error in a change of 2.7% among films, against a bar of 2% and 22% for predicting no change", "least_change_taken_as_resolved": "4%"}, "mean coordination number": {"bar": "missed, with an error in a change of 13% (15% among films), against a bar of 10% and 69% for predicting no change", "least_change_taken_as_resolved": "17%"}}, "failed": {"Tauc gap, between like materials": "an error in a change of 29%, against a bar of 9% and 24% for predicting no change"}}, "atoms_in_the_cell": {"As": 10, "Ge": 8, "Se": 82}, "density_g_per_cm3": 4.239, "youngs_modulus_gpa": 10.929, "mean_coordination": 2.26, "mean_bond_length_angstrom": 2.386, "formation_energy_ev_per_atom": -0.007, "bulk_modulus_gpa": 10.376, "shear_modulus_gpa": 4.126, "failures": [], "structure_from_the_learned_potential": {"cubic_cell_side_angstrom": 14.441, "positions_angstrom": {"As": [[4.998, 7.859, 11.743], [10.775, 6.035, 6.943], [7.145, 10.853, 4.925], [5.707, 6.131, 6.328], [1.017, 13.162, 9.829], [2.259, 12.391, 13.466], [7.465, 10.703, 11.17], [10.335, 1.693, 5.104], [13.206, 6.732, 4.776], [12.541, 12.263, 11.372]], "Ge": [[1.656, 6.488, 11.154], [8.314, 6.543, 4.161], [3.925, 12.158, 5.678], [7.884, 8.8, 2.112], [12.447, 7.337, 11.296], [3.304, 8.863, 6.737], [14.332, 6.983, 14.092], [7.51, 6.572, 13.655]], "Se": [[9.762, 7.387, 2.465], [7.066, 12.463, 12.795], [0.875, 6.709, 1.852], [3.505, 5.79, 5.336], [13.61, 5.053, 12.886], [8.954, 3.653, 12.748], [12.558, 1.088, 5.831], [13.599, 3.888, 7.917], [4.855, 11.746, 1.29], [8.143, 11.067, 2.73], [11.302, 9.07, 9.987], [5.99, 1.493, 13.226], [14.113, 11.114, 10.0], [9.088, 0.792, 6.96], [11.697, 13.165, 9.311], [3.258, 1.688, 8.996], [0.21, 1.91, 0.539], [9.198, 11.476, 6.051], [11.284, 2.875, 1.77], [2.408, 5.075, 1.129], [9.924, 12.229, 14.356], [13.219, 1.709, 11.415], [2.996, 0.41, 1.752], [6.528, 2.799, 7.555], [1.751, 7.978, 13.002], [9.417, 0.045, 0.48], [10.786, 10.583, 11.692], [5.506, 8.24, 7.414], [8.873, 2.833, 8.053], [1.917, 6.968, 6.658], [12.727, 8.508, 3.128], [0.268, 9.519, 3.946], [6.99, 0.127, 11.651], [11.251, 0.723, 12.255], [4.386, 11.728, 7.982], [7.65, 12.16, 9.278], [13.887, 11.285, 5.281], [5.311, 1.923, 4.301], [7.421, 8.887, 14.241], [5.688, 4.125, 3.717], [13.082, 4.366, 2.097], [6.009, 13.015, 4.934], [10.033, 0.025, 10.349], [5.284, 9.916, 10.527], [0.513, 0.158, 11.736], [12.665, 1.705, 8.093], [9.484, 5.355, 14.258], [8.737, 10.418, 8.048], [3.999, 6.341, 14.272], [8.086, 4.19, 3.897], [11.349, 5.142, 4.76], [10.332, 14.044, 3.953], [12.417, 8.279, 13.561], [0.502, 13.16, 4.341], [2.966, 12.522, 2.408], [6.025, 5.196, 0.433], [1.189, 4.249, 11.886], [0.35, 2.867, 2.708], [2.149, 13.764, 5.891], [3.765, 3.169, 10.856], [7.102, 6.727, 11.32], [6.309, 7.664, 3.481], [11.693, 11.578, 1.379], [12.424, 7.809, 6.781], [14.34, 7.255, 9.789], [10.58, 6.025, 10.482], [10.701, 3.809, 11.162], [2.956, 3.472, 7.489], [3.426, 10.061, 4.654], [8.442, 0.005, 2.599], [12.548, 0.964, 0.791], [5.803, 4.819, 8.398], [13.703, 12.552, 0.768], [3.8, 10.604, 13.959], [5.192, 1.027, 2.105], [2.919, 12.484, 11.129], [0.218, 11.061, 13.569], [3.711, 1.732, 12.696], [3.665, 6.826, 9.978], [8.778, 7.313, 6.359], [0.864, 3.317, 6.425], [2.473, 10.399, 8.317]]}}, "structure_relaxed_by_dft": {"cubic_cell_side_angstrom": 14.514, "positions_angstrom": {"As": [[5.084, 7.851, 11.778], [10.811, 6.179, 6.989], [7.187, 10.996, 5.007], [5.637, 6.062, 6.425], [0.964, 13.308, 9.955], [2.293, 12.438, 13.513], [7.468, 10.752, 11.302], [10.331, 1.626, 5.163], [13.241, 6.783, 4.751], [12.437, 12.365, 11.39]], "Ge": [[1.712, 6.504, 11.177], [8.192, 6.585, 4.263], [3.888, 12.18, 5.706], [7.909, 8.879, 2.187], [12.618, 7.396, 11.387], [3.278, 8.879, 6.791], [0.005, 7.073, 14.159], [7.668, 6.666, 13.719]], "Se": [[9.754, 7.477, 2.712], [7.149, 12.513, 12.968], [1.01, 6.721, 1.835], [3.459, 5.814, 5.36], [13.711, 5.161, 12.966], [9.575, 3.616, 13.204], [12.57, 0.925, 5.833], [13.728, 3.782, 7.81], [4.888, 11.698, 1.333], [8.178, 11.154, 2.789], [11.377, 9.08, 10.043], [5.919, 1.482, 13.258], [14.063, 11.294, 10.015], [9.173, 0.874, 7.139], [11.56, 13.251, 9.339], [3.314, 1.527, 9.016], [0.209, 2.01, 0.514], [9.177, 11.667, 6.232], [11.527, 2.843, 2.146], [2.577, 5.117, 1.09], [10.044, 12.345, 14.418], [13.313, 1.794, 11.415], [2.939, 0.276, 1.71], [6.629, 2.892, 7.468], [1.892, 7.983, 13.03], [9.538, 0.101, 0.444], [10.828, 10.566, 11.744], [5.505, 8.252, 7.362], [8.968, 3.041, 7.967], [1.912, 6.957, 6.735], [12.886, 8.464, 2.954], [0.317, 9.484, 3.834], [7.033, 0.066, 11.803], [11.33, 0.803, 12.269], [4.348, 11.794, 8.012], [7.644, 12.236, 9.434], [13.904, 11.265, 5.144], [4.868, 2.179, 4.302], [7.593, 8.989, 14.346], [5.564, 4.226, 3.477], [13.296, 4.358, 2.286], [5.952, 13.093, 4.939], [10.042, 0.219, 10.394], [5.343, 9.913, 10.55], [0.437, 0.176, 11.892], [12.765, 1.604, 8.059], [9.78, 5.648, 14.245], [8.59, 10.461, 8.113], [4.137, 6.397, 14.284], [7.939, 4.239, 3.879], [11.368, 5.216, 4.842], [10.184, 14.058, 3.967], [12.649, 8.435, 13.632], [0.451, 13.153, 4.275], [2.981, 12.451, 2.408], [6.216, 5.284, 0.442], [1.179, 4.282, 11.914], [0.566, 2.838, 2.701], [2.075, 13.743, 5.88], [3.68, 3.006, 10.887], [7.219, 6.796, 11.381], [6.263, 7.8, 3.526], [11.809, 11.69, 1.378], [12.395, 7.992, 6.659], [14.466, 7.316, 9.821], [10.688, 6.1, 10.683], [10.875, 3.848, 11.137], [2.993, 3.28, 7.469], [3.426, 10.073, 4.698], [8.419, 0.065, 2.489], [12.635, 1.057, 0.862], [5.715, 4.763, 8.494], [13.83, 12.645, 0.765], [3.899, 10.7, 13.929], [5.034, 1.074, 2.161], [2.856, 12.401, 11.162], [0.265, 11.112, 13.676], [3.62, 1.56, 12.733], [3.729, 6.86, 9.994], [8.692, 7.263, 6.508], [0.908, 3.098, 6.363], [2.475, 10.41, 8.404]]}}, "run_times": ["melt and quench on a learned NEP in LAMMPS, and an anneal on PET-MAD-S 1.6, 6 runs (100 atoms): 1,011 to 1,054 s each on 4 vCPUs (AMD EPYC).", "r²SCAN+rVV10 relaxation in VASP, 6 runs (100 atoms): 544 to 1,049 s each on 16 vCPUs (AMD EPYC).", "r²SCAN response to a field in VASP, with no result: 225 s on 16 vCPUs (AMD EPYC).", "r²SCAN+rVV10 elastic constants in VASP, 6 runs (100 atoms): 768 to 1,596 s each on 16 vCPUs (AMD EPYC, Intel Xeon).", "HSE06 levels in VASP, 4 runs (100 atoms): 187 to 383 s each on 16 vCPUs (AMD EPYC).", "r²SCAN optical spectrum in VASP, 4 runs (100 atoms): 551 to 1,014 s each on 16 vCPUs (AMD EPYC).", "r²SCAN response to a field in VASP, 3 runs (100 atoms): 1,907 to 2,185 s each on 16 vCPUs (AMD EPYC, Intel Xeon).", "r²SCAN+rVV10 force constants in VASP, 3 runs (100 atoms): 606 to 774 s each on 16 vCPUs (AMD EPYC)."]}